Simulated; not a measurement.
{"fragment": "Rh(CH2CHCHCH2)Cp", "formula": "RhC9H11", "abbreviations": {"Cp": "cyclopentadienyl, C5H5"}, "face": "Rh(100)", "about": "Part of a network of reactions for the thermal atomic layer deposition of Rh on itself. The slab was cut from the crystal at rev-vdW-DF2's lattice (a = 3.811 Å), and is 7.6 Å thick, with its lowest 60% of atoms held. In rev-vdW-DF2 its surface energy is 14% above that of the lowest face that was tried, (111). In rev-vdW-DF2's tests of this slab with Cl, CO and an adatom, a finer k-mesh than the energies' moved an energy of adsorption by up to 0.01 eV (0.6%), a wider cell (where the site was the same) by 0.007 eV (0.4%), and more held layers by 0.02 eV (1.1%), where the percentages are of those energies' mean size.", "method": "Plane-wave PAW DFT. rev-vdW-DF2 made the structures and vibrations, from starts that learned potentials proposed, and r²SCAN+rVV10, optB88-vdW and RPBE are single points on those structures. optB88-vdW is close kin to rev-vdW-DF2, so their agreement shows little, and RPBE has no dispersion, so it binds large fragments too weakly. A star marks what is adsorbed. Each fragment is alone in its cell on a clean face, where a film that grows is crowded and rough. Energies are electronic, with no zero-point energy unless they say so. The slab is Rh125, with its lowest 75 atoms held, in a cell of 1.82 nm² by 25 Å, with a dipole correction. Its k-mesh is 2×2 shifted for structures and 3×3 shifted for energies, which are extrapolated from a Gaussian smearing of 0.2 eV. Each energy had a search for lower electronic states. rev-vdW-DF2's also tested for a magnet, and the other methods have spin only where it found one. Free molecules and solids were relaxed in rev-vdW-DF2 too, in cells and meshes of their own, and each method has one cutoff for them and the slab. Atoms count as bonded within 1.22 times the sum of their covalent radii plus 0.1 Å, and hollows of different stacking aren't told apart. Wavenumbers are with the slab held still, so by the reduced mass the stretch of a bond to one of its atoms is too low, by up to about half where that atom is much the lighter.", "search": "The learned potential PET-MAD relaxed 112 starts, which were made by bringing the free molecule down onto the face, and as that could put its centre on the slab, 24 more that were docked. It then tried 96 changes to the lowest. Another learned potential relaxed 144 more starts. DFT relaxed 4 of the proposed structures.", "known_errors": ["Against 9 binding energies of H, O and small molecules on Ru, Rh and Ir, derived from measurements, the mean absolute error was 0.33 eV (29% of the mean size) in rev-vdW-DF2, 0.49 (43%) in r²SCAN+rVV10, 0.33 (29%) in optB88-vdW and 0.29 (25%) in RPBE. In rev-vdW-DF2, all of them were too strong. RPBE's error is mostly that of NH₃ and two alkanes, which it binds too weakly or not at all. In rev-vdW-DF2, 7 differences between them of over 0.2 eV (0.61 on average) were 25% off, and 100% had the right sign. So rev-vdW-DF2 missed our pass mark (0.2 eV and 25%, with differences under 50% off and 85% right in sign). Trends between faces are barely tested. No measured case had a halogen, a precursor or a large ligand, or was on Mo or a compound.", "In all 26 whole reactions that were checked against tabulated enthalpies (of metal halides, carbonyls and RuO₄), all four methods put the way from the gaseous precursor to the film too far uphill, by a mean 1.6 to 1.9 eV a molecule (47% to 57% of the mean size). Their spread doesn't show this error, and how it's shared among the steps is unknown.", "A random 75 early fragments were searched again, about three times as hard and from another seed. In rev-vdW-DF2 that found a state over 0.1 eV lower (3% of a mean formation energy) in 6 of them, by at most 0.8 eV. The larger ones among them had had about 50 to 65 starts on PET-MAD, where later ones have 112."], "first_starts_that_became_something_else_on_PET-MAD": {"Rh(cyclo[CCHCHCHCH])(CH2CHCHCH2)* + H*": 9, "Rh(CH2CHCCH2)(Cp)* + H*": 4, "RhH(cyclo[CCHCHCHCH])(CH2CHCHCH2)*": 3, "Rh(CH2CHCHCH)(Cp)* + H*": 1}, "adsorption_energy_eV": {"reaction": "Rh(CH2CHCHCH2)Cp(g) → Rh(CH2CHCHCH2)(Cp)*", "rev-vdW-DF2": -3.98, "r²SCAN+rVV10": -4.63, "optB88-vdW": -3.82, "RPBE": -1.25, "range": "3.38 eV, 99% of their mean size (0.81 eV without RPBE)", "signs": "agree"}, "formation_energy_eV": {"reaction": "Rh(solid) + 9 CH4(g) → Rh(CH2CHCHCH2)(Cp)* + 12.5 H2(g)", "rev-vdW-DF2": 6.92, "r²SCAN+rVV10": 7.49, "optB88-vdW": 7.08, "RPBE": 10.53, "range": "3.61 eV, 45% of their mean size (0.57 eV without RPBE)", "signs": "agree"}, "desorption": {"about": "Whole, by detailed balance with an ideal gas, assuming that every collision sticks with no barrier, on 15 sites a nm². It may react sooner. The adsorbate's atoms vibrate harmonically on a rigid slab, with imaginary modes and those under 50 cm⁻¹ raised to that, which understates the entropy of what is loosely bound.", "°C": [200, 300, 400], "rev-vdW-DF2_zero_point_change_on_adsorbing_eV": -0.2, "free_energy_of_adsorption_at_10_Pa_eV": {"rev-vdW-DF2": [-2.72, -2.43, -2.14], "r²SCAN+rVV10": [-3.37, -3.08, -2.8], "optB88-vdW": [-2.57, -2.27, -1.99], "RPBE": [0.01, 0.3, 0.59]}, "log10_rate_constant_per_s": {"rev-vdW-DF2": [-25.3, -17.7, -12.4], "r²SCAN+rVV10": [-32.2, -23.4, -17.3], "optB88-vdW": [-23.6, -16.3, -11.2], "RPBE": [3.8, 6.3, 8.0], "range": [36.0, 29.7, 25.3], "range_without_RPBE": [8.6, 7.1, 6.1]}}, "in_rev-vdW-DF2": {"bonded": "Rh to 4 Rh; C to 1 Rh (×5); C to 2 Rh (×2); H to 1 Rh", "bonds_to_the_slab_Å": {"Rh1–Rh(s)": [2.5, 2.57, 2.67, 2.79], "C7–Rh(s)": [2.17], "C9–Rh(s)": [2.11, 2.46], "H10–Rh(s)": [1.96], "C12–Rh(s)": [2.42], "C14–Rh(s)": [2.21], "C16–Rh(s)": [2.1], "C18–Rh(s)": [2.12], "C20–Rh(s)": [2.41, 2.44]}, "own_bonds_Å": {"Rh1–C2": 2.14, "Rh1–C5": 2.18, "C2–C5": 1.42, "C5–C7": 1.47, "C7–C9": 1.48, "C9–H10": 1.15, "Rh1–C12": 2.1, "Rh1–H13": 2.0, "C12–H13": 1.14, "C12–C14": 1.48, "C14–C16": 1.48, "C16–C18": 1.48, "C12–C20": 1.47, "C18–C20": 1.45}, "bader_charge_e": -0.36, "bader_charges_e": {"Rh1": 0.18, "C2": -0.11, "C5": -0.07, "C7": -0.09, "C9": -0.17, "C12": -0.16, "C14": -0.1, "C16": -0.09, "C18": -0.09, "C20": -0.11}, "work_function_eV": {"clean": 5.37, "with_it": 4.47}, "d_band_centre_of_the_bonded_atoms_when_clean_eV": -1.69, "largest_move_of_a_slab_atom_Å": 0.18, "wavenumbers_cm-1": "67 77 103 113 113 147 160 178 195 264 270 331 342 385 395 430 474 519 529 584 611 701 740 747 750 769 814 814 848 863 872 894 903 905 935 967 989 1000 1024 1025 1053 1104 1169 1209 1223 1237 1278 1291 1309 1360 1363 1457 2432 2518 2731 2947 3000 3005 3017 3044 3047 3096 3103", "poses_and_their_eV_above_it_on_the_structures_mesh": [["Rh to 4 Rh; C to 1 Rh (×5); C to 2 Rh (×2); H to 1 Rh", 0.0], ["Rh to 4 Rh; C to 1 Rh (×6)", 0.06], ["Rh to 4 Rh; C to 2 Rh (×2); H to 1 Rh (×2); C to 1 Rh (×4)", 0.17], ["Rh to 4 Rh; C to 2 Rh (×2); H to 1 Rh; C to 1 Rh (×4)", 0.48]], "structure_Å": "Rh1 0.00 0.00 1.83; C2 0.17 -1.69 3.15; H3 -0.33 -1.44 4.09; H4 -0.18 -2.59 2.65; C5 1.48 -1.20 2.89; H6 1.91 -0.47 3.59; C7 2.44 -1.81 1.96; H8 3.43 -1.32 2.04; C9 2.53 -3.28 1.79; H10 3.61 -3.64 1.91; H11 1.95 -3.89 2.51; C12 -0.21 2.03 2.31; H13 -0.41 1.37 3.22; C14 1.12 2.65 2.13; H15 1.98 2.27 2.69; C16 0.92 4.11 2.03; H17 1.60 4.80 2.55; C18 -0.54 4.36 2.04; H19 -0.96 5.26 2.49; C20 -1.22 3.08 2.11; H21 -2.24 2.98 2.49; Rh(s) -1.29 -1.10 0.00; Rh(s) -1.28 1.66 0.16; Rh(s) 1.54 -1.12 0.11; Rh(s) 1.48 1.69 0.17; Rh(s) 4.18 -3.79 0.04; Rh(s) 1.47 -3.75 0.03; Rh(s) 1.45 4.36 0.02; Rh(s) -1.25 4.38 0.05"}, "notes_on_the_results": {"doubts": ["It has a ring that lies on the slab, and holds its Rh by only one carbon, so it's well on the way to splitting."]}, "run_times": ["a search for a fragment's poses with the learned potential PET-MAD (146 atoms): 1,762 s on 16 vCPUs (AMD EPYC).", "relaxations with a learned potential, and not DFT (146 atoms): 29 s on one shared H100.", "rev-vdW-DF2 relaxation of a slab, 5 runs (125 to 146 atoms): 209 to 1,615 s each on 16 vCPUs (Intel Xeon).", "a run of the DFT code that needed more memory, 3 runs (125 to 146 atoms): 248 to 912 s each on 16 vCPUs (AMD EPYC, Intel Xeon).", "rev-vdW-DF2 single point on a slab, with a search for lower electronic states, 3 runs (125 to 146 atoms): 491 to 1,073 s each on 32 vCPUs (AMD EPYC, Intel Xeon).", "r²SCAN+rVV10 single point on a slab, with a search for lower electronic states, 2 runs (125 to 146 atoms): 561 to 848 s each on 16 vCPUs (Intel Xeon).", "optB88-vdW single point on a slab, with a search for lower electronic states, 2 runs (125 to 146 atoms): 151 to 379 s each on 16 vCPUs (AMD EPYC, Intel Xeon).", "RPBE single point on a slab, with a search for lower electronic states, 2 runs (125 to 146 atoms): 285 to 290 s each on 16 vCPUs (Intel Xeon).", "rev-vdW-DF2 single point on a slab, with a search for lower electronic states (125 atoms): 210 s on 16 vCPUs (Intel Xeon).", "rev-vdW-DF2 force constants of an adsorbate by finite differences in the DFT code, 4 runs (146 atoms): 1,873 to 2,698 s each on 16 vCPUs (AMD EPYC, Intel Xeon)."]}